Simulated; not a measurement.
{"property": "adsorption energy", "adsorbate": "SiMe3(NC4H8)", "adsorbate_name": "trimethyl(pyrrolidino)silane", "adsorbate_formula": "C7H17NSi", "surface": "bare θ-TaN(0001), ending in Ta", "series": ["Adsorption of trimethylsilyl compounds, Me3SiX, on bare θ-TaN(0001), ending in Ta, changing the group X"], "definition": "The energy of the slab with one adsorbate, less those of the relaxed clean slab and the free adsorbate, so that a negative one means binding. It has no zero-point, thermal or spin–orbit term.", "method": "Plane-wave PAW DFT, with a dipole correction and Gaussian smearing of 0.2 eV, extrapolated to none. r²SCAN+rVV10 relaxed the slabs at a cutoff of 570 eV with a shifted 2×2 mesh, and their energies are single points with a shifted 3×3 mesh. rev-vdW-DF2 and vdW-DF2 each relaxed the lowest structure and its references again, with no search of its own (so a looser form may be lower in it) and with the slab scaled to its own lattice, at 510 eV (570 for vdW-DF2). The free adsorbate is in a box, at Γ with 0.01 eV of smearing, relaxed from a conformer that the learned potential OrbMol chose. The DFT code's cutoffs are the middle of a smooth edge, and its single points have its search for lower electronic states. The slab's runs have no spin.", "slab": "The slab was cut from the bulk crystal, with 7 atomic layers, and Ta outermost on both sides. The lowest 3 are held at the bulk's places. Its cell has 48 Ta and 36 N, and one adsorbate on one side, which is 1.12 per nm².", "search": "The learned potential PET-MAD with D3 and another learned potential proposed poses from 240 starts and 48 further moves. DFT took a few steps in 10 trials, and went on to relax 5. The search was for the whole molecule, and didn't look for its reactions, whose products may lie much lower. Starts were put in contact, so a barrier may lie between the gas and a structure here.", "known_errors": "Against 5 measured energies of small molecules on RuO₂, IrO₂ and TiN, r²SCAN+rVV10 failed our check. It missed them by 0.47 eV on average (41% of their mean), mostly binding too strongly. The other methods' errors in the energies were 31% in rev-vdW-DF2, 17% in vdW-DF2 and 36% in RPBE. None of those adsorbates had Si. Against the RPA on its own structures, on Cu, Ru, Mo and TiN, r²SCAN+rVV10 bound molecules more strongly by 0.42 eV on average (44%, in 38 cases), and atoms and radicals by 0.45 eV (12%, in 17). rev-vdW-DF2 did so by 21% and 13%. In 70 random cases, two searches that were at least as thorough as this one differed by over 0.05 eV in five (by up to 1.2 eV, or about 50%), and in a sixth only one of them found a minimum with the molecule whole. So a lower structure is missed in a few per cent or more. In 25 cases, 1.3 to 2 times the area moved the energy by 0.02 eV on average (1%), and 0.19 at most. On ten metallic faces two more held layers moved CO's and O's energies by 0.06 eV on average (2%), and by 0.13 at most.", "notes": ["θ-TaN has the structure of WC, and isn't the usual hexagonal phase, ε. Barrier films are mostly cubic or amorphous.", "The energies here count from a higher, metastable form.", "Relaxed again without the slab, the molecule ended 0.01 eV below its first form in r²SCAN+rVV10, and the energies count from that lower one, which needn't be the lower in the other functionals."], "adsorption_energy_eV": {"r²SCAN+rVV10": -1.28, "rev-vdW-DF2": -1.01, "vdW-DF2": -0.64}, "agreement": "The 3 functionals agree on the sign. They span 0.64 eV, or 50% of r²SCAN+rVV10's value.", "lower_product_from_another_start": {"about": "So in r²SCAN+rVV10 the whole adsorbate is at best metastable. The barrier to this wasn't calculated and may be high, and other products may lie lower.", "binding": "It is split into C6H14NSi (bonded to the surface's Ta), CH2 (bonded to the surface's Ta) and H (bonded to the surface's Ta). Within the adsorbate 1 Si–C and 1 C–H bonds opened.", "energy_from_the_same_zero_eV": {"r²SCAN+rVV10": -4.3, "rev-vdW-DF2": -3.74, "vdW-DF2": -2.1}}, "log10_of_the_desorption_rate_per_s": {"about": "Only an estimate, which takes the binding energy for the barrier. Its prefactor of 1e16 per second is assumed, and could be off by two or three powers of ten. Each 0.1 eV of error in the energy is about another, and r²SCAN+rVV10 mostly binds too strongly, so the true rate is probably higher, and may lie outside the range. A reaction may come first.", "150 °C": {"r²SCAN+rVV10": 1, "range_over_the_functionals": [1, 8]}, "300 °C": {"r²SCAN+rVV10": 5, "range_over_the_functionals": [5, 10]}}, "in_r²SCAN+rVV10": {"geometry": {"about": "A bond here is a distance within 0.4 Å of the sum of two covalent radii, or 0.3 Å with H.", "binding": "Its N is bonded to 1 Ta of the surface; 1 of its H is bonded to 1 Ta of the surface.", "bonds_to_the_surface": {"adsorbate N (which had bonds to 2 C and 1 Si) to surface Ta (which had 3 N among its neighbours)": {"ang": [2.44], "bond_index_ICOBI": [0.38]}, "adsorbate H (which had bonds to 1 C) to surface Ta (which had 3 N among its neighbours)": {"ang": [2.27], "bond_index_ICOBI": [0.06]}}, "height_of_its_lowest_N_over_the_outermost_Ta_ang": 2.56, "its_most_changed_bonds_free_and_adsorbed_ang": {"Si–N": [[1.724, 1.817]], "C–N": [[1.464, 1.515], [1.47, 1.51]], "C–H": [[1.092, 1.112], [1.092, 1.109], [1.093, 1.105], [1.098, 1.107]]}, "angles_free_and_adsorbed_deg": {"at its bonded N": [[110.1, 122.1, 123.8], [105.7, 105.7, 108.9]]}, "largest_move_in_the_slab_but_for_H_ang": {"Ta": 0.14}, "shortest_distance_to_its_periodic_images_ang": 3.88}, "parts_of_the_energy_eV": {"straining_the_slab": 0.18, "straining_the_adsorbate": 0.5, "between_its_periodic_images_without_the_slab": -0.02, "joining_the_two_in_those_shapes": -1.94}, "rVV10's_term_within_the_whole_eV": -0.86, "bader_charges_e": {"net_on_the_adsorbate's_atoms": -0.22, "at_its_closest_bonds_before_and_after": {"adsorbate N (which had bonds to 2 C and 1 Si)": [-1.51, -1.44], "adsorbate H (which had bonds to 1 C)": [0.0, -0.04], "surface Ta (which had 3 N among its neighbours)": [0.79, 0.91]}}, "dipole_of_the_free_adsorbate_debye": 0.63, "work_function_clean_and_covered_eV": [5.23, 3.24], "d_band_centre_of_the_clean_site_from_the_fermi_level_eV": {"Ta": 1.42}, "other_relaxed_structures": [{"binding": "Its N is bonded to 1 Ta of the surface; 3 of its H are each bonded to 1 Ta of the surface; 1 of its C is bonded to 1 Ta of the surface.", "closest_bonds": ["adsorbate N (which had bonds to 2 C and 1 Si) to surface Ta (which had 3 N among its neighbours), 2.52 Å", "adsorbate H (which had bonds to 1 C) to surface Ta (which had 3 N among its neighbours), 2.17 Å"], "energy_from_the_same_zero_eV": -1.25}, {"binding": "Its N is bonded to 1 Ta of the surface; 2 of its H are each bonded to 1 Ta of the surface; 2 of its C are each bonded to 1 Ta of the surface.", "closest_bonds": ["adsorbate N (which had bonds to 2 C and 1 Si) to surface Ta (which had 3 N among its neighbours), 2.38 Å", "adsorbate H (which had bonds to 1 C) to surface Ta (which had 3 N among its neighbours), 2.04 Å"], "energy_from_the_same_zero_eV": -1.24}], "structure": {"about": "In Å, from the slab's nearest atom, with z along the outward normal.", "cell_ang": [[10.15, 0.0, 0.0], [-5.075, 8.79, 0.0], [0.0, 0.0, 33.0]], "adsorbate": ["Si -0.65 1.63 3.43", "C -2.49 1.46 3.21", "H -2.90 2.02 2.35", "H -2.78 0.41 3.08", "H -3.04 1.86 4.07", "C 0.28 0.07 3.04", "H 1.35 0.21 2.88", "H 0.16 -0.61 3.89", "H -0.13 -0.54 2.20", "C -0.32 1.91 5.27", "H -0.77 1.07 5.81", "H 0.74 1.92 5.51", "H -0.77 2.82 5.67", "C 0.00 5.38 3.35", "C 1.25 4.68 3.87", "C 1.33 3.43 3.00", "N -0.07 3.10 2.55", "C -0.94 4.24 3.03", "H -0.44 6.09 4.06", "H 0.25 5.97 2.45", "H 2.15 5.29 3.76", "H 1.14 4.41 4.92", "H 1.97 3.59 2.12", "H 1.79 2.57 3.51", "H -1.50 3.95 3.93", "H -1.68 4.52 2.27"], "nearest_atoms_of_the_slab": ["Ta 0.00 0.00 0.00", "Ta 2.54 4.45 -0.03", "Ta -0.02 2.96 0.11", "Ta -2.57 1.48 -0.01", "Ta -2.58 4.43 -0.03", "Ta 0.00 5.93 -0.03", "Ta 2.55 1.47 -0.04", "Ta -0.01 -2.92 -0.04", "Ta -5.08 2.95 -0.03", "Ta -2.56 -1.45 -0.03", "Ta 2.53 -1.44 -0.04", "Ta -0.02 8.82 -0.04", "N 0.83 4.42 -1.47"]}}, "as_the_other_functionals_relaxed_it": {"rev-vdW-DF2": {"lattice_longer_by_percent": 0.3, "binding": "Its N is bonded to 1 Ta of the surface.", "bond_from_its_N_to_Ta_ang": 2.49}, "vdW-DF2": {"lattice_longer_by_percent": 2.7, "binding": "Its H is near enough to the surface's Ta for a long or partial bond.", "distance_from_its_H_to_Ta_ang": 2.64}}, "orbital_levels_from_the_vacuum_eV": {"about": "An empty level within 1.2 eV of the vacuum is left out.", "r²SCAN+rVV10": {"free_adsorbate": {"highest_filled": -4.74}}}, "runs_below": "They are those on the slab with its adsorbate, and any that ran out of memory. The references' had like inputs, and are left out with their warnings. The first steps were stopped after six on purpose, which the DFT code can call a failure.", "run_times": ["run in the DFT code that needed more memory, 4 runs: 47 to 1,547 s each on 8 vCPUs (AMD EPYC, Intel Xeon).", "relaxations with a learned potential, and not DFT (110 atoms): 55 s on one shared H100.", "search for poses with the learned potential PET-MAD-S 1.6.0 and D3 (110 atoms): 1,538 s on 16 vCPUs (AMD EPYC).", "r²SCAN+rVV10 first steps from several poses in the DFT code, 3 runs (110 atoms): 612 to 1,312 s each on 8 vCPUs (AMD EPYC).", "r²SCAN+rVV10 relaxation, 5 runs (110 atoms): 412 to 1,894 s each on 8 vCPUs (AMD EPYC, Intel Xeon).", "r²SCAN+rVV10 single point (110 atoms): 697 s on 16 vCPUs (AMD EPYC).", "r²SCAN+rVV10 single point, 3 runs (110 atoms): 755 to 1,615 s each on 8 vCPUs (AMD EPYC, Intel Xeon).", "rev-vdW-DF2 relaxation, 2 runs (110 atoms): 692 to 731 s each on 8 vCPUs (AMD EPYC, Intel Xeon).", "rev-vdW-DF2 single point, 2 runs (110 atoms): 189 to 679 s each on 8 vCPUs (AMD EPYC, Intel Xeon).", "vdW-DF2 relaxation, 2 runs (110 atoms): 423 to 1,227 s each on 8 vCPUs (AMD EPYC, Intel Xeon).", "vdW-DF2 single point, 2 runs (110 atoms): 280 to 857 s each on 8 vCPUs (Intel Xeon)."]}